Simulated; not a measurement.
{"formula": "SrCaH4", "space_group": "Pnma", "property": "spin–orbit splittings at the band edges", "method": {"name": "r²SCAN with spin–orbit coupling", "program": "dft", "known_error": "In our tests on 11 semiconductors with no atom heavier than tellurium, r²SCAN's split-off energies were typically 5% under the measured ones (in Carrier and Wei, arXiv:cond-mat/0403409), while its gaps are usually too narrow, and its spin splittings have had only one test against measurement (Sakano et al., arXiv:1205.3005)."}, "notes": ["The bands, and so the gap, were made self-consistent with spin–orbit coupling, with no atom moved.", "The crystal has an inversion, which with time reversal keeps every level twofold, so no band's spins are split.", "Coordinates of k are in the reciprocal axes of the conventional cell.", "The remaining notes are on the crystal's structure and ground state.", "The gap in r²SCAN is typically 20 to 30% too narrow, by our tests."], "values": {"r²SCAN_gap_without_the_coupling_eV": 3.55, "r²SCAN_gap_with_the_coupling_eV": 3.55, "valence_top_at": "Γ", "conduction_bottom_at": "near k = (0, 0.38, 0)", "valence_spin_splitting_meV": 0, "valence_spin_splitting_coefficient_α_eV_Å": 0, "conduction_spin_splitting_meV": 0, "conduction_spin_splitting_coefficient_α_eV_Å": 0}, "structure": {"cell": {"a": 6.11, "b": 3.72, "c": 14.054}, "sites": [["Sr", "4c", 0.2366, 0.25, 0.0688], ["Ca", "4c", 0.2668, 0.25, 0.8104], ["H", "4c", 0.0169, 0.25, 0.9241], ["H", "4c", 0.0301, 0.25, 0.2274], ["H", "4c", 0.1271, 0.25, 0.6612], ["H", "4c", 0.156, 0.25, 0.4315]], "relaxed_in": "r²SCAN", "starting_structure": "a calculated one from the Alexandria database"}, "ground_state": {"method": "r²SCAN", "program": "dft", "energy_above_hull_meV_per_atom": 16, "magnetic_order": "none"}, "notes_on_the_results": {"notes": ["Without the coupling, neither edge is a threefold level that lies clear of the other bands, so no split-off energy is given."]}, "run_times": {"this_property": ["r²SCAN+SOC single point with band energies (24 atoms, 30 k-points, with a search for the band edges over many further k-points): 9 s on 16 vCPUs (AMD EPYC)."]}}